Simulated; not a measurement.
{"formula": "EuAuSb", "space_group": "P6_3/mmc", "property": "sound speeds, the Debye temperature, and rough estimates of the thermal conductivity", "method": {"name": "Christoffel's equation for sound, starting from the crystal as relaxed in LDA", "program": "dft", "run_in": "LDA", "by_quantity": ["Debye temperature, longitudinal speed of sound, transverse speed of sound: LDA, from the elastic constants"], "in_general": "The elastic constants, from strained cells in the ground state's own method, give the speeds and the Debye temperature. Cahill's model gives the conductivity of a glass, and Slack's formula a rough one for the crystal, with no scattering calculated and the anharmonicity guessed from Poisson's ratio. In our test on 51 measured crystals, with r²SCAN's elastic constants, Slack's was typically off by a factor of 2.6, either way. The ground state's own program gives the stresses. Our own scripts fit the elastic constants to them, and apply the published formulas."}, "caution": "Some of these results are doubtful; see the notes after them.", "structure": {"cell": {"a": 4.624, "c": 7.908}, "sites": [["Eu", "2a", 0, 0, 0], ["Au", "2c", "1/3", "2/3", 0.25], ["Sb", "2d", "1/3", "2/3", 0.75]], "relaxed_in": "LDA", "starting_structure": "a measured one from the Crystallography Open Database"}, "values": {"longitudinal_sound_speed_of_a_polycrystal_in_km/s": 3.17, "shear_sound_speed_of_a_polycrystal_in_km/s": 1.69, "Debye_mean_of_the_sound_speeds_in_km/s": 1.87, "highest_sound_speed_in_any_direction_in_km/s": 3.69, "lowest_sound_speed_in_any_direction_in_km/s": 1.53, "acoustic_impedance_of_a_polycrystal_in_MRayl": 33.8, "Debye_temperature_from_the_elastic_constants_in_K": 192, "least_lattice_thermal_conductivity_at_300_K_by_Cahill's_model_in_W/(m_K)": 0.42, "lattice_thermal_conductivity_at_300_K_by_Slack's_formula_in_W/(m_K)": null}, "notes_on_the_results": {"notes": ["Sound, from the elastic constants by the DFT code's LDA: in a polycrystal 3.17 km/s lengthwise and 1.69 in shear, from a bulk modulus of 66.3 GPa, a shear modulus of 30.6 GPa and a density of 10.68 g/cm³. Its acoustic impedance is 33.8 MRayl.", "The three waves' speeds in km/s are 3.69, 1.73 and 1.72 along a; 2.40, 1.72 and 1.72 along c. Over all directions they range from 1.53 to 3.69.", "Debye temperature: 192 K, from a mean speed of 1.87 km/s, which is over the single crystal's directions and weights the slowest waves most.", "Cahill's model gives 0.42 W/(m K) at 300 K for the conductivity that its lattice would have as a glass, which is roughly the least that it could have.", "In LDA it is a metal, whose electrons carry and scatter heat, so Slack's estimate is left out.", "A strain moves atoms by up to 0.10 Å, so a constant may depend on the strain's size."]}, "run_times": {"this_calculation": ["LDA relaxation in a fixed cell for the elastic constants, 5 runs (6 atoms, 2,025 k-points, spin-polarised): from 9 s (1 step) to 5.1 min (6 steps) on 16 vCPUs, summing to 8.6 min.", "LDA single point for the elastic constants (6 atoms, 2,025 k-points, spin-polarised): 45 s on 4 vCPUs (AMD EPYC).", "Together these used 2.3 vCPU-hours."]}}